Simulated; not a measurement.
{"formula": "Zr2NiPt", "space_group": "Amm2", "property": "relaxed structure and formation energy", "method": {"name": "r²SCAN", "program": "dft", "known_error": "On alloys and other crystals with few anions or none in our tests, it missed measured formation enthalpies by 0.05 eV per atom and volumes by 1.5% on average. Its competing phases and elements may have used any of our builds. Put on one zero, their energies agreed within 0.13 meV per atom in nine of ten, but about one magnetic run in fifty ended in another state."}, "notes": ["A learned potential took the relaxation's first steps, and DFT finished it. No distortion of lower symmetry was looked for, except any that an order of spins or orbitals brings, so the crystal may be unstable against one.", "The values with spin–orbit coupling rest on a further run, with no atom moved. All the others leave it out.", "The hull is built from a list of measured and predicted phases of these elements, in the same method. Most of those were relaxed by a learned potential and then loosely by DFT, which in a few left the potential's cell as it was.", "In our tests the cohesive energies of 22 transition metals missed by 0.4 eV per atom on average, and a compound carries its elements' errors in proportion.", "The states at the Fermi level are averaged over about 0.1 eV.", "A label such as Zr1 counts that element's sites, in the structure's order.", "The formation energy is relative to ω-Zr (lower in r²SCAN than its usual form), ferromagnetic fcc Ni and fcc Pt."], "caution": "Some of these results are doubtful; see the notes after them.", "structure": {"cell": {"a": 4.155, "b": 3.394, "c": 10.197}, "sites": [["Zr", "2a", 0, 0, 0], ["Zr", "2b", 0.5, 0, 0.2821], ["Ni", "2a", 0, 0, 0.7346], ["Pt", "2b", 0.5, 0, 0.5591]], "relaxed_in": "r²SCAN", "before_relaxation": {"source": "a calculated one from the Open Quantum Materials Database", "space_group": "Amm2", "cell": {"a": 4.216, "b": 3.399, "c": 10.221}, "sites": [["Zr", "2a", 0, 0, 0], ["Zr", "2b", 0.5, 0, 0.2825], ["Ni", "2a", 0, 0, 0.7323], ["Pt", "2b", 0.5, 0, 0.5595]]}}, "values": {"formation_energy_eV_per_atom": -0.817, "energy_above_hull_meV_per_atom": 14, "cohesive_energy_eV_per_atom": 6.25, "band_gap_eV": 0.0, "states_at_fermi_level_per_eV_per_atom": 0.46, "unenhanced_sommerfeld_coefficient_mJ_per_K2_per_mol_of_atoms": 1.09, "density_g_per_cm3": 10.07, "volume_Å3_per_atom": 17.98, "magnetic_order": "none", "formation_energy_with_spin_orbit_eV_per_atom": -0.818, "band_gap_with_spin_orbit_eV": 0.0, "states_at_fermi_level_with_spin_orbit_per_eV_per_atom": 0.46, "dimensions_of_bonding": 3, "is_polar": true, "nearest_neighbours_Å": {"Zr–Ni": 2.71, "Ni–Pt": 2.74}, "neighbours": {"Zr1": "3 Ni (1 at 2.71 and 2 at 2.93 Å), 4 Pt at 2.75 Å and 8 Zr (2 at 3.39, 4 at 3.48 and 2 at 3.55 Å)", "Zr2": "4 Ni at 2.73 Å, 3 Pt (1 at 2.82 and 2 at 2.84 Å) and 8 Zr (2 at 3.39, 4 at 3.48 and 2 at 3.55 Å)", "Ni": "7 Zr (1 at 2.71, 4 at 2.73 and 2 at 2.93 Å) and 2 Pt at 2.74 Å", "Pt": "2 Ni at 2.74 Å and 7 Zr (4 at 2.75, 1 at 2.82 and 2 at 2.84 Å)"}, "shortest_distances_of_other_pairs_Å": {"Ni–Ni": 3.39, "Pt–Pt": 3.39}, "lowest_mixture_of_other_formulas": [{"formula": "ZrNi", "space_group": "Cmcm", "share_of_atoms": 0.5, "formation_energy_eV_per_atom": -0.456, "structure_is_from": "the Materials Project"}, {"formula": "ZrPt", "space_group": "Cmcm", "share_of_atoms": 0.5, "formation_energy_eV_per_atom": -1.207, "structure_is_from": "the Materials Project"}], "energy_above_that_mixture_meV_per_atom": 14}, "notes_on_the_results": {"notes": ["Another structure of this formula, one from Alexandria in space group P2_1/m, lies 11 meV per atom below the crystal. That structure has a formation energy of −0.829 eV per atom and 17.9 Å³ per atom, and is listed with 8 atoms in its primitive cell. On its own mesh of k-points, that structure's gap is zero in r²SCAN.", "No lower state came from starting with parallel spins."]}, "run_times": {"relaxation_and_ground_state": ["The learned potential PET-OMat, first guess at the structure, which DFT may not use (4 atoms): 13 s on 4 vCPUs (AMD EPYC).", "r²SCAN single point, 4 runs (4 atoms): from 8 s (480 k-points, light settings) to 14 s (480 k-points, spin-polarised, light settings) on 4 vCPUs (AMD EPYC), summing to 47 s.", "r²SCAN relaxation (4 atoms, 540 k-points, 6 steps): 18 s on 4 vCPUs (AMD EPYC).", "r²SCAN relaxation (4 atoms, 3,000 k-points, 6 steps): 23 s on 16 vCPUs (AMD EPYC).", "r²SCAN single point with band energies (4 atoms, 576 k-points, bands at 490 k-points): 25 s on 4 vCPUs (AMD EPYC).", "r²SCAN single point with density of states (4 atoms, 1,944 k-points): 29 s on 4 vCPUs (AMD EPYC).", "r²SCAN+SOC single point with density of states (4 atoms, 1,944 k-points): 29 s on 16 vCPUs (AMD EPYC).", "Together these used 23 vCPU-minutes."]}}